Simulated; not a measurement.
{"formula": "NiGeSbO6", "space_group": "P-31c", "property": "band gap and magnetic moments under pressure", "method": {"name": "r²SCAN+U (U = 2.4 eV on Ni), from cells of slightly less and more volume with the shape and atoms relaxed, at 0 K", "program": "dft", "known_error": "In our tests of r²SCAN on nine mostly stiff crystals without moments, the gap's dE/d ln V was on average 1.0 eV from the measured one and its dE/dP 7 meV per GPa, though a soft crystal's error per GPa can be many times that, and those tests say nothing of a magnet's slopes."}, "notes": ["The slopes leave out spin–orbit coupling, which can change them.", "The remaining notes are on the crystal's structure and ground state.", "In our tests on oxides, the gap in r²SCAN with a U missed measured ones by 0.5 eV on average, and was about as often too wide as too narrow.", "r²SCAN+U can choose the wrong magnetic order, or give one to a crystal that really has none."], "caution": "The crystal's structure or ground state is in some doubt; see the notes after the results.", "structure": {"cell": {"a": 5.058, "c": 8.579}, "sites": [["Ni", "2b", 0, 0, 0], ["Ge", "2c", "1/3", "2/3", 0.25], ["Sb", "2d", "2/3", "1/3", 0.25], ["O", "12i", 0.0138, 0.3562, 0.1301]], "relaxed_in": "r²SCAN+U (U = 2.4 eV on Ni)", "starting_structure": "a calculated one from the Alexandria database"}, "values": {"gap_slope_with_pressure_meV_per_GPa": -20.0, "gap_slope_with_log_volume_eV": 2.97, "least_direct_gap_slope_with_log_volume_eV": 3.14, "log_moment_slope_with_log_volume": 0.25, "hydrostatic_bulk_modulus_GPa": 149}, "ground_state": {"method": "r²SCAN+U", "program": "dft", "energy_above_hull_meV_per_atom": 171, "band_gap_eV": 0.27, "band_gap_with_spin_orbit_eV": 0.27, "magnetic_order": "antiferromagnetic"}, "notes_on_the_results": {"notes": ["With 1% less and more volume (steps of 0.01 in ln V), and the shape and atoms relaxed, in the same magnetic order, the pressure changes by +1.53 and −1.45 GPa, which is a bulk modulus of 149 GPa. Each 1% of volume changes a by 0.22% and c by 0.56%.", "The r²SCAN+U gap changes by −30 meV when squeezed and by +29 meV when stretched, so dE/d ln V is 2.97 eV and dE/dP is −20.0 meV per GPa.", "The least direct gap changes by −32 meV when squeezed and by +31 meV when stretched, so its dE/d ln V is 3.14 eV and its dE/dP is −21.1 meV per GPa.", "The integral of the spin density's size, which is 0.34 μB per atom, changes by −0.26% when squeezed and by +0.24% when stretched, so d ln m/d ln V is 0.25.", "The remaining notes are on the crystal's structure and ground state.", "In its magnetic order, a distortion strains the crystal by up to 2.8% and shifts atoms by up to 0.08 Å, which is averaged out in the structure that is given.", "The ground state's band edges weren't searched for again with spin–orbit coupling, so its gap with that may be too wide."]}, "run_times": {"this_property": ["r²SCAN+U relaxation in a fixed cell, 7 runs (36 atoms, 108 k-points, spin-polarised): from 45 s (1 step) to 2.3 min (6 steps) on 16 vCPUs (AMD EPYC), summing to 11 min.", "r²SCAN+U single point with band energies, 3 runs (36 atoms, 108 k-points, spin-polarised): from 55 s (bands at 124 k-points) to 92 s (bands at 126 k-points) on 16 vCPUs (AMD EPYC), summing to 3.5 min.", "Together these used 4.0 vCPU-hours."]}}